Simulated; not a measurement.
{"formula": "Ti6CrRu5", "space_group": "Immm", "property": "relaxed structure and formation energy", "method": {"name": "r²SCAN", "program": "dft", "known_error": "On magnetic metals in our tests, it missed measured formation enthalpies by 0.08 eV per atom and volumes by 2% on average. Its competing phases and elements may have used any of our builds. Put on one zero, their energies agreed within 0.13 meV per atom in nine of ten, but about one magnetic run in fifty ended in another state."}, "notes": ["A learned potential took the relaxation's first steps, and DFT finished it. No distortion of lower symmetry was looked for, except any that an order of spins or orbitals brings, so the crystal may be unstable against one.", "The hull is built from a list of measured and predicted phases of these elements, in the same method. Most of those were relaxed by a learned potential and then loosely by DFT, which in a few left the potential's cell as it was.", "In our tests the cohesive energies of 22 transition metals missed by 0.4 eV per atom on average, and a compound carries its elements' errors in proportion.", "The states at the Fermi level are averaged over about 0.1 eV.", "A label such as Ti1 counts that element's sites, in the structure's order.", "Our list of phases has no other structure of this formula, so none was compared.", "r²SCAN puts the magnetic metals Cr, Fe and Co too low in energy beside many of their compounds, so one that has been made can seem unstable, most of all where that element is among its competing phases. In our tests, the formation energies of CoSb, Co₂P, Zr₂Co, HfCo₂, FeGe, FeSi and Cr₃Si lay about 0.1 to 0.2 eV per atom above measured ones, but those of Pt's alloys with Cr or Fe (CrPt₃, FePt, FePt₃ and Fe₃Pt) lay about as far below.", "r²SCAN can give a metal moments that are too large, or that the real one lacks, and can choose the wrong order."], "structure": {"cell": {"a": 4.341, "b": 6.125, "c": 13.004}, "sites": [["Ti", "4g", 0, 0.2501, 0], ["Ti", "8l", 0, 0.2498, 0.333], ["Cr", "2b", 0, 0.5, 0.5], ["Ru", "2c", 0.5, 0.5, 0], ["Ru", "4i", 0, 0, 0.1652], ["Ru", "4j", 0.5, 0, 0.333]], "relaxed_in": "r²SCAN", "before_relaxation": {"source": "a calculated one from the Alexandria database", "space_group": "Immm", "cell": {"a": 4.339, "b": 6.146, "c": 13.044}, "sites": [["Ti", "4g", 0, 0.2458, 0], ["Ti", "8l", 0, 0.2527, 0.3354], ["Cr", "2b", 0, 0.5, 0.5], ["Ru", "2c", 0.5, 0.5, 0], ["Ru", "4i", 0, 0, 0.167], ["Ru", "4j", 0.5, 0, 0.3333]]}}, "values": {"formation_energy_eV_per_atom": -0.684, "energy_above_hull_meV_per_atom": 22, "cohesive_energy_eV_per_atom": 5.94, "band_gap_eV": 0.0, "states_at_fermi_level_per_eV_per_atom": 0.56, "unenhanced_sommerfeld_coefficient_mJ_per_K2_per_mol_of_atoms": 1.32, "density_g_per_cm3": 8.11, "volume_Å3_per_atom": 14.41, "magnetic_order": "ferromagnetic", "kind_of_order_is_decided_in_this_method": true, "net_moment_μB_per_formula_unit": 1.29, "dimensions_of_bonding": 3, "is_polar": false, "nearest_neighbours_Å": {"Ti–Ru": 2.64, "Ti–Cr": 2.66}, "neighbours": {"Ti1": "6 Ru (2 at 2.64 and 4 at 2.66 Å), 2 Cr at 2.66 Å and 6 Ti (2 at 3.06 and 4 at 3.07 Å)", "Ti2": "7 Ru (1 at 2.65, 5 at 2.66 and 1 at 2.67 Å), 1 Cr at 2.66 Å and 6 Ti (3 at 3.06 and 3 at 3.07 Å)", "Cr": "8 Ti at 2.66 Å and 6 Ru (4 at 3.05 and 2 at 3.06 Å)", "Ru1": "8 Ti at 2.66 Å, 2 Cr at 3.06 Å and 4 Ru at 3.07 Å", "Ru2": "8 Ti (2 at 2.64, 4 at 2.66 and 2 at 2.67 Å), 2 Cr at 3.05 Å and 4 Ru (2 at 3.06 and 2 at 3.08 Å)", "Ru3": "8 Ti (2 at 2.65 and 6 at 2.66 Å) and 6 Ru (2 at 3.06, 2 at 3.07 and 2 at 3.08 Å)"}, "lowest_mixture_of_other_formulas": [{"formula": "TiRu", "space_group": "Pm-3m", "share_of_atoms": 0.5, "formation_energy_eV_per_atom": -0.839, "structure_is_from": "the Materials Project"}, {"formula": "Ti3Ru2", "space_group": "I4/mmm", "share_of_atoms": 0.417, "formation_energy_eV_per_atom": -0.688, "structure_is_from": "our own calculations"}, {"formula": "Cr", "share_of_atoms": 0.083}], "energy_above_that_mixture_meV_per_atom": 22}, "notes_on_the_results": {"notes": ["The formation energy is relative to ω-Ti (lower in r²SCAN than its usual form), antiferromagnetic bcc Cr and hcp Ru."]}, "run_times": {"relaxation_and_ground_state": ["The learned potential PET-OMat, first guess at the structure, which DFT may not use (12 atoms): 7 s on 4 vCPUs (Intel Xeon).", "r²SCAN single point, 3 runs (12 atoms): from 12 s (48 k-points, spin-polarised) to 23 s (243 k-points, spin-polarised, light settings) on 4 vCPUs (AMD EPYC), summing to 49 s.", "r²SCAN single point, 13 runs (spin-polarised): from 11 s (12 atoms, 400 k-points, light settings) to 91 s (48 atoms, 128 k-points) on 16 vCPUs (AMD EPYC), summing to 6.9 min.", "r²SCAN relaxation, 7 runs: from 14 s (12 atoms, 240 k-points, 6 steps) to 5.2 min (48 atoms, 128 k-points, spin-polarised, 5 steps) on 16 vCPUs (AMD EPYC), summing to 10 min.", "r²SCAN single point with band energies (12 atoms, 512 k-points, bands at 220 k-points, spin-polarised): 28 s on 16 vCPUs (AMD EPYC).", "Together these used 4.8 vCPU-hours."]}}